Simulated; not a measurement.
{"formula": "LiMo2O5(AsO4)", "space_group": "Pmmn", "property": "lattice thermal conductivity", "of": {"temperature_K": 300}, "method": {"name": "harmonic phonons by finite displacements in r²SCAN", "program": "Our DFT code for the forces and phonopy 4.13 for the interpolation, with our own scripts for the force constants and sums", "known_error": "In our tests of r²SCAN, 11 of 136 crystals with a measured structure had an imaginary mode, and in 7 crystals whose lowest mode was at 20i to 73i cm⁻¹, VASP's lay within 9 cm⁻¹ of it."}, "notes": ["Wavevectors q are in the reciprocal axes of the conventional cell.", "The remaining notes are on the crystal's structure and ground state.", "In a wide-gap oxide of Ti, V, Nb, Ta, Mo or W, the gap in r²SCAN is typically 0 to 15% below the measured edge of absorption, by our tests."], "caution": "Some of these results are doubtful; see the notes after them.", "structure": {"origin_choice": 2, "cell": {"a": 5.462, "b": 7.585, "c": 8.892}, "sites": [["Li", "2a", 0.25, 0.25, 0.1082], ["Mo", "4e", 0.25, 0.0398, 0.7617], ["As", "2b", 0.25, 0.75, 0.4566], ["O", "2a", 0.25, 0.25, 0.883], ["O", "4e", 0.25, 0.562, 0.5592], ["O", "4f", 0.007, 0.25, 0.6459], ["O", "8g", 0.0055, 0.5683, 0.8348]], "relaxed_in": "r²SCAN", "starting_structure": "a measured one from the Crystallography Open Database"}, "values": {"conductivity_W_per_m_K": null}, "ground_state": {"method": "r²SCAN", "program": "our DFT code", "energy_above_hull_meV_per_atom": 19, "magnetic_order": "none"}, "notes_on_the_results": {"notes": ["No conductivity was calculated, since the Boltzmann equation needs every phonon to be real.", "There are imaginary modes at 2 of the 8 wavevectors that were calculated. The lowest calculated mode is 25i cm⁻¹ at q = (0, 1/2, 1/2). It has 78% of its kinetic energy on O and 21% on Mo. O moves furthest. So the crystal would probably distort at 0 K, unless zero-point motion prevents it. Heat can make such a structure stable, which harmonic phonons can't show."]}, "run_times": {"this_property": ["Our DFT code, r²SCAN single point (26 atoms, 64 k-points): 25 s on 4 vCPUs (AMD EPYC).", "Our DFT code, r²SCAN single point, 102 runs: from 8 s (26 atoms, 64 k-points) to 64 s (52 atoms, 32 k-points) on 16 vCPUs, summing to 42 min.", "Our DFT code, r²SCAN DFPT permittivity and Born charges with their ground state (26 atoms, 24 k-points, further k-points of its own for the field's response): 28 s on 16 vCPUs (AMD EPYC).", "phonopy, phonon spectrum and thermal properties from given force constants (26 atoms): 6 s on 4 vCPUs (AMD EPYC).", "phonopy, phonon density of states from given force constants (26 atoms): 3 s on 4 vCPUs (AMD EPYC).", "Together these used 11 vCPU-hours."]}}